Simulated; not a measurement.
{"formula": "CaCoIn5", "space_group": "P4/mmm", "property": "Bader charges", "method": {"name": "r²SCAN, with Bader's analysis of the density", "program": "our DFT code", "known_error": "In our tests on over 100 crystals, our DFT code's and VASP's mean charges of an element differed by 0.01 e in the median, and by about 0.3 e at most, in perchlorates, where our DFT code's match a calculation with all the electrons."}, "notes": ["Sites are numbered by element in the order of the structure's list, and are given only where an element's atoms differ by 0.05 e or more.", "A Bader charge is not an oxidation state: in a salt it's usually smaller, and in an alloy it also counts how the atoms share the space.", "Our own script averages the atoms' charges, and gives any maximum of the density on a bond between two like atoms of a non-metal or metalloid to those atoms.", "Electrons between the atoms, as in an electride, count as an atom's unless the density has a maximum there.", "The remaining notes are on the crystal's structure and ground state.", "r²SCAN puts the magnetic metals Cr, Fe and Co too low in energy beside many of their compounds, so one that has been made can seem unstable, most of all where that element is among its competing phases."], "caution": "The crystal's structure or ground state is in some doubt; see the notes after the results.", "values": {"mean_charges_e": {"Ca": 1.27, "Co": -0.44, "In": -0.17}, "charges_of_unlike_sites_e": {"In1": -0.51, "In2": -0.08}, "mean_basin_volumes_Å3": {"Ca": 13.9, "Co": 16.2, "In": 25.6}}, "structure": {"cell": {"a": 4.585, "c": 7.514}, "sites": [["Ca", "1a", 0, 0, 0], ["Co", "1b", 0, 0, 0.5], ["In", "1c", 0.5, 0.5, 0], ["In", "4i", 0, 0.5, 0.3067]], "relaxed_in": "r²SCAN", "starting_structure": "a calculated one from the Alexandria database"}, "ground_state": {"method": "r²SCAN", "program": "our DFT code", "energy_above_hull_meV_per_atom": 31, "magnetic_order": "antiferromagnetic"}, "notes_on_the_results": {"notes": ["The remaining notes are on the crystal's structure and ground state.", "Only some starts reach its moments, and DFT often gives such a metal moments that the real one lacks, so this one's may not be real."]}, "run_times": {"this_property": ["Our DFT code, r²SCAN single point with Bader charges (14 atoms, 288 k-points, spin-polarised): 26 s on 16 vCPUs (AMD EPYC)."]}}